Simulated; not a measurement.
{"formula": "VSi2", "space_group": "P6_422", "property": "sound speeds, the Debye temperature, and rough estimates of the thermal conductivity", "method": {"name": "Christoffel's equation for sound, starting from the crystal as relaxed in vdW-DF3-opt2", "program": "VASP 6.6.1", "run_in": "vdW-DF3-opt2", "by_quantity": ["Debye temperature, longitudinal speed of sound, transverse speed of sound: vdW-DF3-opt2, from the elastic constants"], "in_general": "The elastic constants, from strained cells in the ground state's own method, give the speeds and the Debye temperature. Cahill's model gives the conductivity of a glass, and Slack's formula a rough one for the crystal, with no scattering calculated and the anharmonicity guessed from Poisson's ratio. In our test on 51 measured crystals, with r²SCAN's elastic constants, Slack's was typically off by a factor of 2.6, either way. The ground state's own program gives the stresses. Our own scripts fit the elastic constants to them, and apply the published formulas."}, "values": {"longitudinal_sound_speed_of_a_polycrystal_in_km/s": 8.96, "shear_sound_speed_of_a_polycrystal_in_km/s": 5.65, "Debye_mean_of_the_sound_speeds_in_km/s": 6.21, "highest_sound_speed_in_any_direction_in_km/s": 9.68, "lowest_sound_speed_in_any_direction_in_km/s": 5.38, "acoustic_impedance_of_a_polycrystal_in_MRayl": 41.9, "Debye_temperature_from_the_elastic_constants_in_K": 793, "least_lattice_thermal_conductivity_at_300_K_by_Cahill's_model_in_W/(m_K)": 1.47, "lattice_thermal_conductivity_at_300_K_by_Slack's_formula_in_W/(m_K)": null}, "structure": {"cell": {"a": 4.554, "c": 6.351}, "sites": [["V", "3c", 0.5, 0, 0], ["Si", "6i", 0.1631, 0.3262, 0]], "relaxed_in": "vdW-DF3-opt2", "starting_structure": "a measured one from the Crystallography Open Database"}, "notes_on_the_results": {"notes": ["Sound, from the elastic constants by VASP's vdW-DF3-opt2: in a polycrystal 8.96 km/s lengthwise and 5.65 in shear, from a bulk modulus of 176 GPa, a shear modulus of 149 GPa and a density of 4.68 g/cm³. Its acoustic impedance is 41.9 MRayl.", "The three waves' speeds in km/s are 8.88, 5.77 and 5.38 along a; 9.68, 5.38 and 5.38 along c. Over all directions they range from 5.38 to 9.68.", "Debye temperature: 793 K, from a mean speed of 6.21 km/s, which is over the single crystal's directions and weights the slowest waves most.", "Cahill's model gives 1.47 W/(m K) at 300 K for the conductivity that its lattice would have as a glass, which is roughly the least that it could have.", "In vdW-DF3-opt2 it is a metal, whose electrons carry and scatter heat, so Slack's estimate is left out."]}, "run_times": {"this_calculation": ["The learned potential PET-OMat, finite-difference Hessian to precondition DFT's relaxation, 4 runs (9 atoms): 12 to 13 s each on 4 vCPUs (AMD EPYC), summing to 49 s.", "VASP, vdW-DF3-opt2 relaxation in a fixed cell for the elastic constants, 4 runs (9 atoms, 1,521 k-points): from 2.3 min (2 steps) to 12 min (3 steps) on 16 vCPUs (AMD EPYC), summing to 27 min.", "Together these used 7.2 vCPU-hours."]}}